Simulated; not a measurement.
{"formula": "CaRh6Si3As", "space_group": "P-6m2", "property": "Bader charges", "method": {"name": "r²SCAN, with Bader's analysis of the density", "program": "our DFT code", "known_error": "In our tests on over 100 crystals, our DFT code's and VASP's mean charges of an element differed by 0.01 e in the median, and by about 0.3 e at most, in perchlorates, where our DFT code's match a calculation with all the electrons."}, "notes": ["Sites are numbered by element in the order of the structure's list, and are given only where an element's atoms differ by 0.05 e or more.", "A Bader charge is not an oxidation state: in a salt it's usually smaller, and in an alloy it also counts how the atoms share the space.", "Our own script averages the atoms' charges, and gives any maximum of the density on a bond between two like atoms of a non-metal or metalloid to those atoms.", "Electrons between the atoms, as in an electride, count as an atom's unless the density has a maximum there."], "values": {"mean_charges_e": {"Ca": 1.4, "Rh": -0.57, "Si": 0.62, "As": 0.15}, "charges_of_unlike_sites_e": {"Rh1": -0.54, "Rh2": -0.6}, "mean_basin_volumes_Å3": {"Ca": 12.3, "Rh": 16.8, "Si": 11.9, "As": 12.6}}, "structure": {"cell": {"a": 7.029, "c": 3.78}, "sites": [["Ca", "1a", 0, 0, 0], ["Rh", "3j", 0.5345, 0.4655, 0], ["Rh", "3k", 0.1958, 0.8042, 0.5], ["Si", "3k", 0.8002, 0.1998, 0.5], ["As", "1c", "1/3", "2/3", 0]], "relaxed_in": "r²SCAN", "starting_structure": "a calculated one, made by putting other elements into a structure from the Materials Project or the Crystallography Open Database and relaxing it with the learned potential PET-OMat"}, "ground_state": {"method": "r²SCAN", "program": "our DFT code", "energy_above_hull_meV_per_atom": 57, "magnetic_order": "none"}, "run_times": {"this_property": ["Our DFT code, r²SCAN single point with Bader charges (11 atoms, 637 k-points): 49 s on 4 vCPUs (AMD EPYC)."]}}